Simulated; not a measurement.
{"material": "amorphous B₁O₁.₀₉N₀.₂₇ on monolayer MoS₂", "family": "amorphous insulators on monolayer channels", "design": {"channel": "MoS2", "host": "B", "guest": null, "share": 0.5, "nitrogen": 0.2}, "what": "one periodic stack of amorphous B₁O₁.₀₉N₀.₂₇ and monolayer MoS₂, with two interfaces", "formula": "Mo12B64H8N18O73S24", "method": "A stack is periodic, with one perfect trigonal prismatic sheet of 12 formula units between the two faces of a film of the insulator. The film was melted and quenched alone by the learned potential PET-MAD, with every mass set to 25 u, and four hydrogens on each face, which extra anions balance (two H₂O in an oxide). Restraints kept it within 21 Å, the anions apart, and each hydrogen on an anion near its face. That potential, with D3's dispersion, laid the sheet on the film and set the stack's height. Then r²SCAN+rVV10 relaxed its atoms for up to about eight steps at Γ, and r²SCAN at one other k-point lined up the sheet and the film's middle by the potentials at their atoms. The insulator's edges are medians over 6 cells of the glass alone, which PET-MAD quenched and r²SCAN relaxed. They are from PBE0 with 1/ε∞ of exact exchange, in one snapshot of PET-MAD's zero-point and 300 K vibrations. The sheet is cut from the 2H crystal, as r²SCAN+rVV10 relaxes that. Its edges are the free sheet's in HSE06, each moved as spin–orbit coupling moves r²SCAN's. The code is our DFT code, but for the crystal, the spin–orbit shifts and the glass's ε∞, which are VASP's.", "check_against_measurements": {"summary": "This method failed its check, against 20 barriers for holes by photoemission on MoS₂ and WS₂ of one or more layers. A change of insulator was 1.31 eV off (root mean square), where 0.5 was allowed and predicting no change gives 1.28. The values were 1.0 eV off, and the worst, one each of TiO₂ and ZnO, 2.5 eV. Three changes of channel on silica were 0.95 eV off, against 0.57. Six conduction edges by internal photoemission were from 0.4 eV too low to 1.4 eV too high. These figures are from before hydrogen was tethered to the anions in the melt. The channel's gap, which the barrier for electrons subtracts, is unchecked, as are the density, the permittivity and the bonds.", "properties": {}}, "caveats": ["The barriers rest on the dipoles of the film's faces, which the potential and the assumed amount of hydrogen set, and the standard errors leave that out. The potential feels no long-range field, and nothing keeps a film unpolarised. So a stack's barriers are for the film's middle, between faces whose own can differ by 2 eV. An insulator that is grown on a sheet may meet it quite differently, and its screening of the sheet's gap isn't included.", "A stack has a gap if r²SCAN gives it over 0.3 eV at its one k-point. The others are averaged in, and the mean is unsound if they are the majority.", "By our own rule, a cell is partly crystallised if its cations' strongest Bragg peak is over half a perfect crystal's. Glassy ones have 0.15 to 0.4 of it, and some lie between.", "The hybrid's gaps of these glasses can miss those of real films by about 2 eV either way. Silica's is 9.9 eV against a measured 8.9 (Afanas'ev and Stesmans, 2000).", "The quick quench leaves defects in some films, such as molecules of water, or silicon with under four anions."], "this_stack": {"electron_barrier_ev": 3.707, "hole_barrier_ev": 2.574, "r2scan_gap_at_one_k_point_ev": 1.556}, "mean_of_all_stacks": {"electron_barrier_ev": 3.092, "hole_barrier_ev": 3.188, "percent_with_a_gap": 93.75}, "partly_crystallised": false, "strongest_bragg_peak_of_the_cations": 0.213, "closest_pair_across_without_hydrogen": {"atoms": "S–O", "angstrom": 3.1}, "hydrogens_on_no_anion": 0, "quench_ps": 15.0, "structure_from_learned_potential": {"lattice_angstrom": [[11.0, 0.0, 0.0], [-5.5, 9.526, 0.0], [0.0, 0.0, 28.421]], "sites_fractional": [["Mo", 0.1534, 0.653, 0.058], ["S", 0.8226, 0.3208, 0.0027], ["S", 0.8209, 0.3204, 0.1119], ["Mo", 0.3202, 0.9863, 0.058], ["S", 0.9886, 0.6543, 0.0028], ["S", 0.987, 0.653, 0.1125], ["Mo", 0.155, 0.1533, 0.0579], ["S", 0.8232, 0.8205, 0.0031], ["S", 0.8208, 0.8201, 0.1122], ["Mo", 0.3201, 0.486, 0.058], ["S", 0.9891, 0.1542, 0.0031], ["S", 0.9877, 0.1536, 0.1123], ["Mo", 0.4866, 0.8202, 0.0572], ["S", 0.1541, 0.487, 0.0031], ["S", 0.1535, 0.4868, 0.1127], ["Mo", 0.4876, 0.3202, 0.0575], ["S", 0.1546, 0.9867, 0.0032], ["S", 0.1544, 0.987, 0.1127], ["Mo", 0.655, 0.6533, 0.0571], ["S", 0.3207, 0.3199, 0.0031], ["S", 0.3219, 0.3203, 0.1126], ["Mo", 0.8215, 0.9868, 0.0574], ["S", 0.4858, 0.6521, 0.0031], ["S", 0.4891, 0.6552, 0.1117], ["Mo", 0.6542, 0.1538, 0.0571], ["S", 0.3184, 0.819, 0.0034], ["S", 0.3209, 0.8203, 0.1125], ["Mo", 0.8219, 0.4873, 0.0571], ["S", 0.4854, 0.1527, 0.0032], ["S", 0.4883, 0.1543, 0.1123], ["Mo", 0.9885, 0.82, 0.0579], ["S", 0.6541, 0.4862, 0.0025], ["S", 0.6554, 0.4869, 0.1115], ["Mo", 0.9882, 0.3206, 0.0577], ["S", 0.6543, 0.9867, 0.0024], ["S", 0.6535, 0.987, 0.1115], ["N", 0.5593, 0.9623, 0.3963], ["B", 0.7708, 0.4647, 0.6996], ["O", 0.3682, 0.5532, 0.2097], ["B", 0.9119, 0.1154, 0.6831], ["B", 0.4281, 0.5514, 0.5479], ["B", 0.4102, 0.4011, 0.6115], ["O", 0.6022, 0.1761, 0.5636], ["B", 0.3323, 0.8146, 0.8868], ["O", 0.8094, 0.6501, 0.5285], ["B", 0.0812, 0.3377, 0.4294], ["O", 0.3615, 0.2782, 0.6369], ["B", 0.5146, 0.0609, 0.3836], ["O", 0.5202, 0.9628, 0.768], ["O", 0.8134, 0.6025, 0.2397], ["B", 0.1611, 0.8796, 0.4014], ["O", 0.7906, 0.0069, 0.6683], ["B", 0.4414, 0.2201, 0.8204], ["O", 0.7563, 0.1325, 0.4906], ["O", 0.67, 0.3301, 0.3521], ["B", 0.8988, 0.6125, 0.2763], ["O", 0.569, 0.2691, 0.4923], ["O", 0.6201, 0.5868, 0.7139], ["N", 0.6173, 0.0517, 0.2785], ["O", 0.6006, 0.7671, 0.8285], ["B", 0.2908, 0.6591, 0.5193], ["O", 0.7758, 0.4387, 0.8878], ["O", 0.6351, 0.1967, 0.9041], ["B", 0.3823, 0.8165, 0.241], ["N", 0.5319, 0.1736, 0.4137], ["B", 0.1501, 0.6062, 0.6606], ["B", 0.8452, 0.1704, 0.4521], ["O", 0.978, 0.0007, 0.369], ["O", 0.9153, 0.2278, 0.8221], ["B", 0.5451, 0.0769, 0.7945], ["O", 0.8583, 0.4048, 0.6938], ["O", 0.4389, 0.1021, 0.8034], ["N", 0.1567, 0.4467, 0.2588], ["N", 0.3409, 0.5636, 0.5077], ["B", 0.0825, 0.6079, 0.5791], ["O", 0.0489, 0.582, 0.6276], ["O", 0.6202, 0.4189, 0.2823], ["B", 0.2619, 0.7463, 0.3705], ["B", 0.6011, 0.515, 0.6724], ["B", 0.3118, 0.4907, 0.4651], ["O", 0.8891, 0.0372, 0.5214], ["O", 0.2685, 0.6903, 0.2312], ["B", 0.6629, 0.8346, 0.8696], ["O", 0.3966, 0.4398, 0.4493], ["O", 0.0812, 0.4618, 0.8409], ["O", 0.1471, 0.2607, 0.3157], ["O", 0.167, 0.9621, 0.4383], ["O", 0.9822, 0.5969, 0.5487], ["B", 0.1906, 0.2805, 0.3624], ["B", 0.2801, 0.2537, 0.7638], ["B", 0.0839, 0.7515, 0.3271], ["O", 0.1552, 0.0668, 0.654], ["B", 0.6717, 0.518, 0.246], ["O", 0.609, 0.8521, 0.7198], ["O", 0.2579, 0.8345, 0.4035], ["B", 0.2106, 0.6178, 0.7505], ["O", 0.854, 0.5037, 0.3083], ["B", 0.7866, 0.1396, 0.8026], ["N", 0.5437, 0.3163, 0.8532], ["B", 0.7121, 0.5985, 0.7482], ["B", 0.5348, 0.6583, 0.6239], ["O", 0.7328, 0.2387, 0.6341], ["O", 0.7385, 0.9778, 0.869], ["B", 0.3206, 0.6568, 0.6006], ["N", 0.0694, 0.8407, 0.3616], ["B", 0.9854, 0.3667, 0.811], ["B", 0.1732, 0.3549, 0.2825], ["O", 0.9339, 0.2506, 0.6755], ["B", 0.6888, 0.9618, 0.4029], ["B", 0.8427, 0.5523, 0.5417], ["N", 0.5765, 0.5365, 0.2177], ["O", 0.195, 0.4652, 0.4379], ["B", 0.6541, 0.3182, 0.8804], ["O", 0.346, 0.2545, 0.8043], ["O", 0.2336, 0.1466, 0.7323], ["O", 0.6386, 0.7789, 0.6443], ["O", 0.3543, 0.3653, 0.2543], ["O", 0.6715, 0.4391, 0.668], ["O", 0.5483, 0.4043, 0.4024], ["O", 0.2809, 0.0875, 0.5845], ["B", 0.8052, 0.0936, 0.5293], ["N", 0.4349, 0.9412, 0.9001], ["O", 0.3299, 0.3429, 0.3705], ["O", 0.7652, 0.0378, 0.7704], ["B", 0.839, 0.2881, 0.6641], ["N", 0.0812, 0.2353, 0.3978], ["O", 0.7553, 0.021, 0.2153], ["O", 0.0215, 0.7305, 0.2839], ["B", 0.6796, 0.876, 0.678], ["O", 0.3285, 0.6073, 0.7509], ["O", 0.7847, 0.1222, 0.5744], ["O", 0.2562, 0.9092, 0.5341], ["O", 0.014, 0.1073, 0.7066], ["B", 0.1642, 0.607, 0.8352], ["B", 0.5122, 0.1513, 0.4641], ["O", 0.9469, 0.3987, 0.7682], ["O", 0.1537, 0.0466, 0.5136], ["O", 0.4688, 0.5401, 0.7941], ["B", 0.7146, 0.7688, 0.3675], ["O", 0.5133, 0.8634, 0.2214], ["B", 0.9593, 0.0963, 0.3928], ["O", 0.3322, 0.7751, 0.4917], ["B", 0.354, 0.5055, 0.7666], ["B", 0.5328, 0.0686, 0.9028], ["O", 0.4578, 0.0507, 0.3396], ["N", 0.6317, 0.8101, 0.389], ["B", 0.231, 0.0165, 0.5441], ["O", 0.3724, 0.7194, 0.37], ["B", 0.4203, 0.3937, 0.4087], ["B", 0.3437, 0.9021, 0.502], ["O", 0.5636, 0.5669, 0.5339], ["O", 0.7238, 0.7997, 0.5093], ["O", 0.1698, 0.6573, 0.7898], ["B", 0.5826, 0.3064, 0.3894], ["B", 0.6366, 0.2882, 0.534], ["B", 0.9494, 0.865, 0.3593], ["O", 0.3538, 0.4096, 0.571], ["N", 0.2203, 0.6421, 0.5651], ["O", 0.1644, 0.6906, 0.3362], ["O", 0.6787, 0.1672, 0.8108], ["O", 0.9459, 0.9007, 0.4709], ["N", 0.5214, 0.525, 0.6357], ["O", 0.286, 0.6578, 0.6482], ["O", 0.7483, 0.4127, 0.5476], ["N", 0.4462, 0.6601, 0.5874], ["B", 0.4304, 0.4822, 0.2264], ["B", 0.4807, 0.0023, 0.298], ["O", 0.4458, 0.018, 0.4802], ["O", 0.6483, 0.7662, 0.9108], ["O", 0.7145, 0.6601, 0.7897], ["N", 0.8274, 0.0709, 0.4151], ["O", 0.2649, 0.3688, 0.7541], ["O", 0.3672, 0.8992, 0.2746], ["B", 0.5016, 0.8164, 0.3838], ["O", 0.9592, 0.3015, 0.4535], ["B", 0.8535, 0.9103, 0.5013], ["B", 0.0885, 0.9692, 0.4741], ["N", 0.8124, 0.7525, 0.3483], ["B", 0.9829, 0.4643, 0.7269], ["O", 0.8003, 0.5448, 0.7389], ["B", 0.1364, 0.1097, 0.6971], ["B", 0.2651, 0.1451, 0.6241], ["B", 0.6922, 0.666, 0.5235], ["B", 0.6317, 0.9493, 0.7534], ["N", 0.2372, 0.6944, 0.8724], ["B", 0.6318, 0.9809, 0.2379], ["B", 0.5929, 0.6585, 0.8037], ["B", 0.2594, 0.5602, 0.2325], ["B", 0.7138, 0.4192, 0.3148], ["B", 0.7059, 0.1778, 0.59], ["N", 0.1115, 0.572, 0.7104], ["H", 0.833, 0.1087, 0.2256], ["H", 0.7014, 0.1323, 0.2941], ["H", 0.412, 0.3353, 0.2707], ["H", 0.6216, 0.6212, 0.1963], ["H", 0.8371, 0.4306, 0.9103], ["H", 0.5486, 0.4105, 0.8515], ["H", 0.5827, 0.667, 0.9108], ["H", 0.7805, 0.0174, 0.899]]}, "structure_after_r2scan": {"lattice_angstrom": [[11.0, 0.0, 0.0], [-5.5, 9.526, 0.0], [0.0, 0.0, 28.421]], "sites_fractional": [["Mo", 0.1745, 0.6831, 0.0612], ["S", 0.8428, 0.3503, 0.006], ["S", 0.8413, 0.3499, 0.1156], ["Mo", 0.3413, 0.0166, 0.0611], ["S", 0.0088, 0.6842, 0.006], ["S", 0.0077, 0.6828, 0.1162], ["Mo", 0.1751, 0.1836, 0.0612], ["S", 0.8433, 0.8514, 0.0063], ["S", 0.8411, 0.8502, 0.1161], ["Mo", 0.342, 0.5174, 0.061], ["S", 0.0088, 0.1835, 0.0061], ["S", 0.008, 0.1833, 0.1161], ["Mo", 0.5081, 0.8504, 0.0605], ["S", 0.1751, 0.517, 0.0061], ["S", 0.1748, 0.5165, 0.1159], ["Mo", 0.5083, 0.3505, 0.0608], ["S", 0.1747, 0.0167, 0.0062], ["S", 0.1752, 0.0169, 0.1162], ["Mo", 0.6755, 0.6842, 0.0605], ["S", 0.3413, 0.3503, 0.0061], ["S", 0.3423, 0.3509, 0.116], ["Mo", 0.8416, 0.0171, 0.061], ["S", 0.5081, 0.6835, 0.0055], ["S", 0.5097, 0.6851, 0.1153], ["Mo", 0.6747, 0.1834, 0.0604], ["S", 0.3398, 0.8492, 0.0063], ["S", 0.3419, 0.8501, 0.1159], ["Mo", 0.842, 0.5172, 0.0606], ["S", 0.5069, 0.1831, 0.0059], ["S", 0.5088, 0.1838, 0.1158], ["Mo", 0.0084, 0.8502, 0.0613], ["S", 0.675, 0.5172, 0.0056], ["S", 0.6757, 0.5172, 0.1154], ["Mo", 0.0088, 0.3501, 0.061], ["S", 0.6751, 0.0165, 0.0055], ["S", 0.6741, 0.0172, 0.1153], ["N", 0.5447, 0.9495, 0.3985], ["B", 0.7867, 0.4723, 0.6927], ["O", 0.3535, 0.5638, 0.2097], ["B", 0.9253, 0.1017, 0.6854], ["B", 0.4131, 0.5401, 0.5439], ["B", 0.4239, 0.4085, 0.6094], ["O", 0.5891, 0.1684, 0.5663], ["B", 0.3313, 0.7833, 0.8829], ["O", 0.7921, 0.6367, 0.5265], ["B", 0.0585, 0.3276, 0.4285], ["O", 0.3846, 0.2893, 0.6361], ["B", 0.5004, 0.0485, 0.3859], ["O", 0.5134, 0.966, 0.7578], ["O", 0.7893, 0.5965, 0.244], ["B", 0.1498, 0.8697, 0.4024], ["O", 0.8334, 0.9734, 0.6695], ["B", 0.4519, 0.2197, 0.8215], ["O", 0.7407, 0.118, 0.4937], ["O", 0.6576, 0.3245, 0.3562], ["B", 0.8796, 0.6068, 0.2793], ["O", 0.5633, 0.2617, 0.4937], ["O", 0.7034, 0.6591, 0.6932], ["N", 0.6049, 0.0301, 0.2835], ["O", 0.6071, 0.7363, 0.8258], ["B", 0.2718, 0.6451, 0.5185], ["O", 0.7683, 0.4121, 0.8984], ["O", 0.6373, 0.1648, 0.904], ["B", 0.3644, 0.8185, 0.2397], ["N", 0.5163, 0.1606, 0.416], ["B", 0.1429, 0.5869, 0.6601], ["B", 0.8283, 0.156, 0.4545], ["O", 0.9638, 0.9916, 0.3697], ["O", 0.9076, 0.1989, 0.8174], ["B", 0.5399, 0.0686, 0.7902], ["O", 0.8516, 0.3883, 0.6931], ["O", 0.4392, 0.1005, 0.8013], ["N", 0.1332, 0.451, 0.2543], ["N", 0.3172, 0.5465, 0.5058], ["B", 0.0688, 0.5967, 0.5803], ["O", 0.0388, 0.5677, 0.629], ["O", 0.5993, 0.4276, 0.292], ["B", 0.2504, 0.7379, 0.3698], ["B", 0.6426, 0.551, 0.6604], ["B", 0.2837, 0.473, 0.4634], ["O", 0.8732, 0.0223, 0.5247], ["O", 0.2468, 0.6981, 0.227], ["B", 0.6898, 0.819, 0.8621], ["O", 0.3569, 0.4074, 0.449], ["O", 0.073, 0.4302, 0.8394], ["O", 0.1181, 0.2778, 0.3144], ["O", 0.1585, 0.9515, 0.4402], ["O", 0.9693, 0.5963, 0.5519], ["B", 0.1642, 0.2809, 0.3593], ["B", 0.305, 0.2674, 0.7638], ["B", 0.0714, 0.7454, 0.3275], ["O", 0.1791, 0.0786, 0.6556], ["B", 0.6491, 0.5187, 0.2537], ["O", 0.6015, 0.8735, 0.7019], ["O", 0.2456, 0.8231, 0.4038], ["B", 0.2092, 0.6003, 0.7489], ["O", 0.8365, 0.4988, 0.3114], ["B", 0.7769, 0.1147, 0.7984], ["N", 0.5468, 0.2976, 0.8588], ["B", 0.7666, 0.6458, 0.7324], ["B", 0.5381, 0.6682, 0.6149], ["O", 0.7077, 0.21, 0.639], ["O", 0.7333, 0.9593, 0.8608], ["B", 0.3085, 0.6427, 0.5983], ["N", 0.0569, 0.8318, 0.363], ["B", 0.9777, 0.3394, 0.8086], ["B", 0.1769, 0.3779, 0.2799], ["O", 0.9077, 0.218, 0.6798], ["B", 0.6725, 0.9467, 0.4058], ["B", 0.8296, 0.5439, 0.5423], ["N", 0.5539, 0.5374, 0.2251], ["O", 0.1718, 0.4581, 0.4354], ["B", 0.6525, 0.2912, 0.886], ["O", 0.3752, 0.2772, 0.8045], ["O", 0.258, 0.1562, 0.7342], ["O", 0.6422, 0.7976, 0.6294], ["O", 0.3356, 0.4127, 0.2715], ["O", 0.689, 0.4531, 0.6612], ["O", 0.5146, 0.3817, 0.4015], ["O", 0.2874, 0.0986, 0.5825], ["B", 0.7887, 0.0784, 0.532], ["N", 0.4378, 0.91, 0.8945], ["O", 0.3053, 0.3389, 0.3669], ["O", 0.7532, 0.0212, 0.7625], ["B", 0.8182, 0.26, 0.6672], ["N", 0.0584, 0.2271, 0.3964], ["O", 0.7415, 0.984, 0.2235], ["O", 0.0044, 0.7237, 0.2849], ["B", 0.6924, 0.8793, 0.6674], ["O", 0.3399, 0.6144, 0.7471], ["O", 0.7663, 0.1057, 0.5774], ["O", 0.2462, 0.9026, 0.5371], ["O", 0.0449, 0.1306, 0.7081], ["B", 0.1583, 0.5758, 0.8348], ["B", 0.5016, 0.1416, 0.4663], ["O", 0.9365, 0.3772, 0.7674], ["O", 0.1458, 0.0402, 0.5147], ["O", 0.5156, 0.56, 0.7671], ["B", 0.7001, 0.7558, 0.3695], ["O", 0.4962, 0.8563, 0.2224], ["B", 0.9415, 0.0853, 0.3936], ["O", 0.3171, 0.765, 0.4927], ["B", 0.379, 0.5181, 0.7561], ["B", 0.5366, 0.0362, 0.8991], ["O", 0.4448, 0.0405, 0.3417], ["N", 0.6159, 0.7958, 0.3911], ["B", 0.2272, 0.0152, 0.5449], ["O", 0.3603, 0.7098, 0.3688], ["B", 0.3876, 0.3734, 0.4072], ["B", 0.3313, 0.8925, 0.5043], ["O", 0.5456, 0.5553, 0.5265], ["O", 0.7107, 0.7891, 0.5057], ["O", 0.1653, 0.6282, 0.7898], ["B", 0.5606, 0.2915, 0.3912], ["B", 0.6279, 0.2797, 0.5358], ["B", 0.9364, 0.8557, 0.3609], ["O", 0.3512, 0.4052, 0.5713], ["N", 0.2029, 0.6257, 0.5647], ["O", 0.155, 0.6872, 0.3347], ["O", 0.6721, 0.1448, 0.8094], ["O", 0.9381, 0.8962, 0.4717], ["N", 0.54, 0.5414, 0.6289], ["O", 0.2781, 0.6388, 0.6465], ["O", 0.7405, 0.4035, 0.5496], ["N", 0.4353, 0.6546, 0.5819], ["B", 0.4146, 0.5047, 0.2338], ["B", 0.4679, 0.9933, 0.3], ["O", 0.4353, 0.0096, 0.4837], ["O", 0.7264, 0.7684, 0.8997], ["O", 0.7586, 0.7017, 0.7744], ["N", 0.8109, 0.0553, 0.4182], ["O", 0.2843, 0.3779, 0.7523], ["O", 0.3531, 0.9026, 0.2737], ["B", 0.4883, 0.8049, 0.3845], ["O", 0.9403, 0.2883, 0.4555], ["B", 0.8419, 0.9014, 0.5011], ["B", 0.0806, 0.9626, 0.4752], ["N", 0.7999, 0.7429, 0.3506], ["B", 0.9758, 0.444, 0.7265], ["O", 0.8299, 0.5641, 0.7294], ["B", 0.162, 0.1229, 0.6986], ["B", 0.2837, 0.156, 0.6237], ["B", 0.6766, 0.6544, 0.5189], ["B", 0.6227, 0.9515, 0.741], ["N", 0.2302, 0.6602, 0.8728], ["B", 0.6181, 0.9599, 0.2428], ["B", 0.6261, 0.6696, 0.789], ["B", 0.2358, 0.5663, 0.2298], ["B", 0.6971, 0.4182, 0.3205], ["B", 0.6863, 0.1601, 0.5929], ["N", 0.1072, 0.5482, 0.7099], ["H", 0.8244, 0.0596, 0.2375], ["H", 0.6901, 0.1027, 0.3011], ["H", 0.383, 0.3828, 0.2939], ["H", 0.6014, 0.6117, 0.2], ["H", 0.8279, 0.4009, 0.9209], ["H", 0.5532, 0.3922, 0.8621], ["H", 0.695, 0.6698, 0.8993], ["H", 0.7998, 0.0126, 0.8852]]}, "definitions": "The barrier for holes is the channel's valence edge less the insulator's, and that for electrons is the insulator's conduction edge less the channel's. By our own rule, the glass's valence edge passes over one filled level for every 20 anions, which in oxides usually puts it 0.2 to 0.7 eV under the highest, and with nitrogen can put it further. Its conduction edge passes over up to as many empty levels that are spread over fewer than ten atoms.", "run_times": ["r²SCAN and HSE06 on the channel in our DFT code, 2 runs (3 to 12 atoms): 8 to 30 s each on 16 vCPUs (AMD EPYC, Intel Xeon).", "melt, quench and vibrations of the glass with PET-MAD, 6 runs (137 atoms): 1,628 to 3,449 s each on 4 vCPUs (AMD EPYC, Intel Xeon).", "r²SCAN relaxation of the glass in our DFT code, 6 runs (137 atoms): 357 to 791 s each on 16 vCPUs (AMD EPYC, Intel Xeon).", "levels of the glass in our DFT code, once with HSE06 and twice with dielectric-dependent PBE0, 6 runs (137 atoms): 206 to 301 s each on 16 vCPUs (AMD EPYC).", "melt and quench of the film with PET-MAD, 16 runs (163 atoms): 1,850 to 3,178 s each on 4 vCPUs (AMD EPYC).", "relaxation of the sheet on the film with PET-MAD and D3, 16 runs (199 atoms): 278 to 2,195 s each on 4 vCPUs (AMD EPYC, Intel Xeon).", "r²SCAN+rVV10 relaxation of the stack in our DFT code, 16 runs (199 atoms): 59 to 230 s each on 16 vCPUs (AMD EPYC, Intel Xeon)."]}